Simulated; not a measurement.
{"formula": "Ba2Cu3AuSb4", "space_group": "P-4m2", "property": "Bader charges", "method": {"name": "r²SCAN, with Bader's analysis of the density", "program": "our DFT code", "known_error": "In our tests on over 100 crystals, our DFT code's and VASP's mean charges of an element differed by 0.01 e in the median, and by about 0.3 e at most, in perchlorates, where our DFT code's match a calculation with all the electrons."}, "notes": ["Sites are numbered by element in the order of the structure's list, and are given only where an element's atoms differ by 0.05 e or more.", "A Bader charge is not an oxidation state: in a salt it's usually smaller, and in an alloy it also counts how the atoms share the space.", "Our own script averages the atoms' charges, and gives any maximum of the density on a bond between two like atoms of a non-metal or metalloid to those atoms.", "Electrons between the atoms, as in an electride, count as an atom's unless the density has a maximum there.", "The values leave out spin–orbit coupling."], "structure": {"cell": {"a": 4.763, "c": 10.76}, "sites": [["Ba", "2g", 0, 0.5, 0.243], ["Cu", "1a", 0, 0, 0], ["Cu", "2g", 0, 0.5, 0.621], ["Au", "1b", 0.5, 0.5, 0], ["Sb", "1c", 0.5, 0.5, 0.5], ["Sb", "1d", 0, 0, 0.5], ["Sb", "2g", 0, 0.5, 0.8667]], "relaxed_in": "r²SCAN", "starting_structure": "a calculated one from the Alexandria database"}, "values": {"mean_charges_e": {"Ba": 1.29, "Cu": -0.08, "Au": -0.69, "Sb": -0.41}, "charges_of_unlike_sites_e": {"Cu1": 0.02, "Cu2": -0.13, "Sb1": -0.38, "Sb2": -0.38, "Sb3": -0.44}, "mean_basin_volumes_Å3": {"Ba": 26.1, "Cu": 16.8, "Au": 24.9, "Sb": 29.1}}, "ground_state": {"method": "r²SCAN", "program": "our DFT code", "energy_above_hull_meV_per_atom": 31, "magnetic_order": "none"}, "run_times": {"this_property": ["Our DFT code, r²SCAN single point with Bader charges (10 atoms, 384 k-points): 54 s on 4 vCPUs (AMD EPYC)."]}}